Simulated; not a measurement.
{"kind": "the pinning of a ferroelectric domain wall by a point defect", "material": "BaTiO₃", "phase": "the tetragonal perovskite (P4mm), whose non-polar parent is cubic", "condition": "a bulk crystal with a and b held at SrTiO₃'s measured lattice constant (doi:10.1007/s002690000103) and c relaxed, as in an epitaxial film", "wall": "180° wall on (100)", "defect": "Hf in place of Ti, neutral", "site": "at (0.5, 0.5, 0.5) of the non-polar parent's cell", "method": "Plane-wave PAW DFT at 0 K, with no applied field and no zero-point energy, in our DFT code, whose builds are named with the runs below. The main method is r²SCAN+rVV10, on whose forces the structures were relaxed. The periodic cell has 180 sites and two walls, and is 35 Å long. Its vectors are held at the clean cell's, midway through a step. The defect repeats every 7.8 Å along the wall, one to 65 Å², and every energy is for that area. One wall was put at 4 places, 3.9 Å apart. At each, the defect began on its own site, wherever the switching had carried that, and its diffusion wasn't searched. Deep in a domain the defect lies 9.7 Å or more from either wall. Each time DFT relaxed it, the learned potential PET-MAD then relaxed 11 shaken copies, and DFT tried the lowest other forms that it found, and those from the wall's other places, if any. A wall's stated distance leaves out any slide or lean of under a fifth of a step. At its lowest place, the host's moves and any empty site count from a clean cell whose wall lies only about there, which can shift them by 0.1 Å or more. A climbing elastic band joins each place to the next. It began on the clean wall's path, and on another too where PET-MAD found a lower one from other orders of the moving rows. The wall was held flat, so that all the rows of atoms in one plane reverse together, and PET-MAD proposed the band's steps. A wall that moves row by row meets lower barriers. The values in r²SCAN, PBEsol, LDA and HSE06 are single points on the main method's structures, which tend to agree better than separate relaxations would. In one test such points' barriers in the LDA and HSE06 changed by 15 mJ/m² with the cell's length, or about a fifth of a typical 180° wall's. Our DFT code's energies are on a shifted 3×3×1 k-mesh, where the relaxations and the images of the bands had 2×2×1, at a cutoff of 540 eV (510 in HSE06). Its search for lower electronic states was on for each of those points, which were closed shells, without spin.", "numerical_checks": "For 55 cases in AlN, GaN and ZnO, a cell of 1.5 or 2 times the area, with longer columns, changed 54 bindings by 0.012 eV on average (7% of their mean size, and 0.15 eV at most, though some under 0.04 eV rose by half or more), and one by 0.22 eV, or 46% (GaN's N vacancy with a charge of +3, which took another form in the wider cell). But the barrier through the defect, less the clean wall's, fell in 46 of the 47 that have one, on average by about 100% of its mean size, and in nine enough to change its sign. For three defects in PbTiO₃, at 2.25 times the area, those two changes were 27% and 87%. For six at HfO₂'s Pbca wall, at twice the area, they were 7% and 104%, and for a charged vacancy the second changed sign. At another of HfO₂'s (010) walls three bindings fell by 8 to 38%, most for a charged vacancy that had held the wall partway through a step. So barriers, and such bindings, hold only for the cell that is named. Other walls of fluorites, and the niobates, hadn't been compared so. In 16 cases VASP's bindings on the same structures differed by 4% on average. Three times as many shaken copies changed none of 15 defects in AlN, HfO₂ and PbTiO₃ by over 1 meV, but shakes can miss a lower form altogether. Only fluorites can have had such starts, and the method says if they did. ", "series": ["The 180° wall on (100), in BaTiO₃, a bulk crystal with a and b held at SrTiO₃'s measured lattice constant (doi:10.1007/s002690000103) and c relaxed, as in an epitaxial film, with a defect at (0.5, 0.5, 0.5) of the non-polar parent's cell, in a supercell of 180 sites, changing the defect"], "lab_check": "No measured barrier or binding energy was found, nor any directly measured wall energy, so those are unchecked. The check on walls' widths was missed. In the main method PbTiO₃'s 90° wall has a width 2ξ of 3.5 Å, against 10 to 15 Å imaged at room temperature (65 to 77% less), and its energy of 70 mJ/m² is 40% above an estimate from those images (both as quoted in arXiv:cond-mat/0109257). Its 180° wall on SrTiO₃'s lattice goes from −90% to +90% in 1.4 cells, against 2 to 3 (arXiv:2209.01912). BaTiO₃'s 90° wall couldn't be compared, since its unstrained tetragonal phase is unstable at 0 K. PbTiO₃'s c/a is 1.086 in the main method and 1.167 in plain r²SCAN, against 1.064 at room temperature (2 and 10% more; doi:10.1107/S2052520616005114). Fe paired with an oxygen vacancy pins walls more than Nb does, as the hardening of PZT suggests (PMC5458888).", "frame": "The wall lies in the xy plane, with the domain A above it and B below, and a step moves it upwards, so that B grows. From the non-polar parent, A's cations are shifted against its anions towards +x, and B's towards −x, and at a 90° wall both towards +z as well. A row is a line of atoms along x.", "meanings": "The binding energy is how far the lowest of the wall's places lies below the defect deep in the domain that it prefers. It's about zero or negative for a defect that repels the wall. The highest climb is the largest rise from any place to a later one as the wall passes, where steps beyond those calculated are taken to have the clean barrier.", "binding_energy_eV": {"r²SCAN+rVV10": 0.024, "r²SCAN": 0.024, "PBEsol": 0.023, "LDA": 0.022, "HSE06": 0.026}, "energy_deep_in_B_less_that_deep_in_A_eV": {"r²SCAN+rVV10": 0.0, "r²SCAN": 0.0, "PBEsol": 0.0, "LDA": 0.0, "HSE06": 0.0}, "clean_wall's_barrier_eV": {"r²SCAN+rVV10": 0.321, "r²SCAN": 0.337, "PBEsol": 0.335, "LDA": 0.378, "HSE06": 0.435}, "barrier_of_the_step_through_the_defect_upwards_and_downwards_eV": {"r²SCAN+rVV10": [0.182, 0.182], "r²SCAN": [0.19, 0.191], "PBEsol": [0.195, 0.195], "LDA": [0.217, 0.217], "HSE06": [0.239, 0.24]}, "highest_climb_to_pass_the_defect_upwards_and_downwards_eV": {"r²SCAN+rVV10": [0.346, 0.346], "r²SCAN": [0.361, 0.361], "PBEsol": [0.358, 0.358], "LDA": [0.4, 0.4], "HSE06": [0.461, 0.46]}, "agreement": "The methods agree on the sign of the defect's binding energy to the wall, and span 15% of the largest value. The methods agree on the sign of the barrier of the step through the defect, as the mean of its two directions, less the clean wall's, and span 29% of the largest value. The methods agree on the sign of the highest climb to pass the defect, in the harder direction, less the clean wall's barrier, and span 15% of the largest value.", "as_the_wall_passes": {"states": ["defect deep in A", "wall 5.8 Å below the defect", "top of band 1", "wall 1.9 Å below the defect", "top of band 2", "wall 1.9 Å above the defect", "top of band 3", "wall 5.8 Å above the defect", "defect deep in B"], "energies_eV": {"r²SCAN+rVV10": [0.0, 0.0, 0.306, -0.024, 0.158, -0.024, 0.306, 0.0, 0.0], "r²SCAN": [0.0, 0.0, 0.322, -0.024, 0.166, -0.024, 0.321, 0.0, 0.0], "PBEsol": [0.0, 0.0, 0.322, -0.023, 0.171, -0.023, 0.321, 0.0, 0.0], "LDA": [0.0, 0.001, 0.365, -0.022, 0.195, -0.022, 0.364, 0.001, 0.0], "HSE06": [0.0, 0.0, 0.416, -0.025, 0.214, -0.026, 0.416, 0.0, 0.0]}}, "in_r²SCAN+rVV10": {"clean_wall_energy_mJ_per_m2": 18, "single_domain": {"lattice_Å": {"a": 3.905, "c": 4.159}, "tensile_stress_GPa": {"a": -4.9, "c": 0.0}, "change_of_polarisation_as_the_wall_passes_by_Berry_phases_µC_per_cm2": 86.8}, "deep_in_A": {"Hf in place of Ti": {"distances_to_the_nearest_counter_ions_Å": [2.03, 2.03, 2.04, 2.05, 2.05, 2.21], "Bader_charge": 2.64}, "furthest_move_of_a_host_atom": "O, by 0.12 Å"}, "deep_in_B": {"Hf in place of Ti": {"distances_to_the_nearest_counter_ions_Å": [2.03, 2.03, 2.04, 2.05, 2.05, 2.21], "Bader_charge": 2.64}, "furthest_move_of_a_host_atom": "O, by 0.12 Å"}, "at_the_lowest_of_the_wall's_places": {"Hf in place of Ti": {"distances_to_the_nearest_counter_ions_Å": [2.03, 2.03, 2.04, 2.05, 2.08, 2.18], "Bader_charge": 2.64}, "furthest_move_of_a_host_atom": "O, by 0.13 Å"}}, "from_the_last_filled_level_to_the_first_empty_one_on_the_k-mesh_deep_in_A_deep_in_B_and_at_the_lowest_place_eV": {"r²SCAN+rVV10": [2.52, 2.52, 2.52], "HSE06": [3.63, 3.63, 3.63], "with_the_walls_and_no_defect": {"r²SCAN+rVV10": 2.52, "HSE06": 3.63}}, "structure_in_r²SCAN+rVV10": {"about": "The atoms within 3.9 Å of the defect at the lowest of the wall's places, in Å from it.", "atoms": ["Hf 0.000 0.000 0.000", "O 0.090 2.023 0.003", "O 0.090 -2.023 0.003", "O -0.011 0.000 2.044", "O 0.066 0.001 -2.044", "O -2.077 0.000 -0.003", "O 2.180 0.000 0.001", "Ba -2.073 1.960 1.984", "Ba -2.073 -1.960 1.984", "Ba 2.075 -1.968 -1.983", "Ba 2.075 1.968 -1.983", "Ba -2.131 1.957 -1.979", "Ba -2.131 -1.957 -1.979", "Ba 2.133 -1.968 1.978", "Ba 2.133 1.968 1.978"]}, "run_times": ["r²SCAN+rVV10 relaxation of the unit cell in our DFT code, with starts or steps proposed by the learned potential PET-MAD, and its Berry phases, 2 runs (5 atoms): 30 to 33 s each on 8 vCPUs (AMD EPYC).", "r²SCAN+rVV10 relaxations and elastic bands of a clean wall in our DFT code, with starts or steps proposed by the learned potential PET-MAD (45 atoms): 736 s on 8 vCPUs (AMD EPYC).", "r²SCAN+rVV10 single points in our DFT code, with a search for lower electronic states (45 atoms): 212 s on 8 vCPUs (AMD EPYC).", "r²SCAN+rVV10 relaxations and elastic bands of the clean wall in the defect's cell, in our DFT code, with starts or steps proposed by the learned potential PET-MAD (180 atoms): 3,442 s on 16 vCPUs (AMD EPYC).", "r²SCAN+rVV10 relaxations of the defect with the wall at one place, in our DFT code, with starts or steps proposed by the learned potential PET-MAD, 6 runs (180 atoms): 227 to 568 s each on 16 vCPUs (AMD EPYC, Intel Xeon).", "r²SCAN+rVV10 relaxations in our DFT code, where the defect's forms at the wall's places differed, from each other's: 7 s on 16 vCPUs (Intel Xeon).", "r²SCAN+rVV10 elastic bands of one step of the wall, in our DFT code, with starts or steps proposed by the learned potential PET-MAD, 3 runs (180 atoms): 1,098 to 2,350 s each on 16 vCPUs (Intel Xeon).", "r²SCAN+rVV10 single points in our DFT code, with a search for lower electronic states, 2 runs (180 atoms): 2,652 to 3,429 s each on 16 vCPUs (Intel Xeon, Intel Xeon 6975P-C).", "r²SCAN single points in our DFT code, with a search for lower electronic states, 2 runs (180 atoms): 2,576 to 3,377 s each on 16 vCPUs (Intel Xeon, Intel Xeon 6975P-C).", "PBEsol single points in our DFT code, with a search for lower electronic states, 2 runs (180 atoms): 1,127 to 1,218 s each on 16 vCPUs (Intel Xeon, Intel Xeon Platinum 8488C).", "LDA single points in our DFT code, with a search for lower electronic states, 2 runs (180 atoms): 327 to 820 s each on 16 vCPUs (AMD EPYC, Intel Xeon 6975P-C).", "HSE06 single points in our DFT code, with a search for lower electronic states, 2 runs (180 atoms): 205 to 359 s each on one H100."]}